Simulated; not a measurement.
{"formula": "K2Co(C2O4)2·6H2O", "space_group": "P2_1/c", "property": "magnetic ground state among collinear orders", "method": {"name": "r²SCAN+U+rVV10 (U = 2.3 eV on Co)", "program": "dft", "known_error": "On oxides and halides with a U in our tests, it told rightly whether a magnet has a net moment or is an antiferromagnet in 158 of 184, missed measured ordered moments by 0.3 μB on average, and gave an order to 10 of 11 that really have none. Its competing phases and elements may have used any of our builds. Put on one zero, their energies agreed within 0.13 meV per atom in nine of ten, but about one magnetic run in fifty ended in another state."}, "notes": ["The moments are spins alone, and a site's is that within a sphere whose radius is about 0.4 of its atom's shortest bond.", "This is the lowest state found from 12 collinear starts.", "In our tests on oxides, the gap in r²SCAN with a U missed measured ones by 0.5 eV on average, and was about as often too wide as too narrow."], "caution": "Some of these results are doubtful; see the notes after them.", "structure": {"cell": {"a": 8.613, "b": 6.666, "c": 13.172, "beta": 119.54}, "sites": [["K", "4e", 0.3141, 0.1598, 0.3769], ["Co", "2a", 0, 0, 0], ["H", "4e", 0.0665, 0.5074, 0.2719], ["H", "4e", 0.0605, 0.5706, 0.156], ["H", "4e", 0.2234, 0.2132, 0.618], ["H", "4e", 0.3307, 0.0866, 0.1487], ["H", "4e", 0.4083, 0.4981, 0.2362], ["H", "4e", 0.4224, 0.5862, 0.3519], ["C", "4e", 0.2315, 0.6689, 0.0435], ["C", "4e", 0.2568, 0.6952, 0.4571], ["O", "4e", 0.0077, 0.0211, 0.6885], ["O", "4e", 0.1191, 0.7289, 0.072], ["O", "4e", 0.1653, 0.5352, 0.4262], ["O", "4e", 0.2178, 0.147, 0.1379], ["O", "4e", 0.3234, 0.5131, 0.0805], ["O", "4e", 0.365, 0.7493, 0.4258], ["O", "4e", 0.4745, 0.0136, 0.8213]], "relaxed_in": "r²SCAN+U+rVV10 (U = 2.3 eV on Co)", "starting_structure": "a calculated one from the Materials Project"}, "values": {"magnetic_order": "ferromagnetic", "kind_of_order_is_decided_in_this_method": false, "net_moment_μB_per_formula_unit": 3.0, "magnetisation_T": 0.11, "site_moments_μB": {"Co": 2.63}}, "ground_state": {"method": "r²SCAN+U+rVV10", "program": "dft", "energy_above_hull_meV_per_atom": 39}, "notes_on_the_results": {"notes": ["The lowest orders that were compared lie within 1 meV per magnetic atom of each other, so in this method the crystal would order only below about 10 K, if at all, unless other pairs of spins couple more strongly.", "The magnetic order is undecided, since the lowest states are too close to rank with confidence. One of them has opposed spins and no net moment, and the values are for another.", "The electrons with a U may settle in several states, and this is the lowest that a search found in this cell."]}}